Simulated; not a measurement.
{"step": "(EtCp)* → cyclo[C(CHCH3)CHCHCHCH]* + H*", "abbreviations": {"EtCp": "ethylcyclopentadienyl, C7H9"}, "face": "CoSi₂(111)", "about": "Part of a network of reactions for the thermal atomic layer deposition of CoSi2 on itself. The slab was cut from the crystal at rev-vdW-DF2's lattice (a = 5.349 Å), and is 10.7 Å thick, with its lowest 50% of atoms held and Si outermost. In rev-vdW-DF2 it had the lowest surface energy of 18 endings of 9 low-index faces that aren't polar, each in its smallest cell, at chemical potentials midway between those of the film's equilibria with its two neighbouring solids. In rev-vdW-DF2's tests of this slab with Cl, CO and an adatom, a finer k-mesh than the energies' moved an energy of adsorption by up to 0.02 eV (1.6%), a wider cell (where the site was the same) by 0.01 eV (1.2%), and more held layers by 0.09 eV (7.5%), where the percentages are of those energies' mean size.", "method": "Plane-wave PAW DFT in our DFT code. rev-vdW-DF2 made the structures and vibrations, from starts that learned potentials proposed, and r²SCAN+rVV10, optB88-vdW and RPBE are single points on those structures. optB88-vdW is close kin to rev-vdW-DF2, so their agreement shows little, and RPBE has no dispersion, so it binds large fragments too weakly. A star marks what is adsorbed. Each fragment is alone in its cell on a clean face, where a film that grows is crowded and rough. Energies are electronic, with no zero-point energy unless they say so. The slab is Co36Si72, with its lowest 54 atoms held, in a cell of 1.12 nm² by 27.5 Å, with a dipole correction. Its k-mesh is 2×2 shifted for structures and 3×3 shifted for energies, which are extrapolated from a Gaussian smearing of 0.2 eV. Each energy had a search for lower electronic states. rev-vdW-DF2's also tested for a magnet, and the other methods have spin only where it found one. Wavenumbers are with the slab held still, so by the reduced mass the stretch of a bond to one of its atoms is too low, by up to about half where that atom is much the lighter. Reactants and products are each at their lowest found, and apart, from runs that aren't among those timed here. Atoms count as bonded within 1.22 times the sum of their covalent radii plus 0.1 Å, and hollows of different stacking aren't told apart.", "search": "The learned potential PET-MAD began 18 scans and 40 guesses with the bonds half made, and refined the lowest, which it also tried at 24 other places. Another learned potential climbed from 32 copies of the lowest tops. DFT tried 4 of the lowest paths, and a lower one may exist. Moves between sites and conformers are taken to be faster than the step. One calculator jumped between all these structures, which is the likely cause of any warning on its trajectory's energy.", "known_errors": ["Against 15 barriers of small molecules on Ru, Rh, Ir and NiAl, derived from measurements (three are those of functionals that match molecular beams, one of them RPBE), the mean absolute error was 0.41 eV (46% of the mean size) in rev-vdW-DF2, 0.50 (55%) in r²SCAN+rVV10, 0.35 (39%) in optB88-vdW and 0.16 (18%) in RPBE. On average rev-vdW-DF2 put the 7 from the gas 0.56 eV (77%) too low, the 5 splittings on the surface 0.29 eV (31%) too low and the 3 recombinations 0.28 eV (22%) too high. In rev-vdW-DF2, 29 differences between them of over 0.2 eV (0.87 on average) were 58% off, and 86% had the right sign. So rev-vdW-DF2 missed our pass mark (0.2 eV and 25%, with differences under 50% off and 85% right in sign). RPBE met it. Trends between faces are barely tested. No measured case had a halogen, a precursor or a large ligand, or was on Mo or a silicide.", "A random 162 steps were searched again on PET-MAD alone, about three times as hard and from another seed. In rev-vdW-DF2 its top was over 0.1 eV lower (about 14% of a typical barrier) in 24, and that much higher in 11. Only 10 of the lower ones were converged saddles that lead to the products, and those were at most 0.5 eV lower.", "As a test of the program alone, VASP made r²SCAN+rVV10 single points on the same structures for 1099 steps of smaller fragments without spin. Its barriers differed from our DFT code's by a mean 0.004 eV (0.6% of their mean size), and by at most 0.03."], "outcome": "The top is a saddle that was converged on DFT's forces, with a negative curvature along its mode. DFT relaxations from its two sides gave the structures before and after it. Those could stop at 0.05 eV/Å, so either may be a shelf and no true minimum.", "top_above_the_reactants_eV": {"rev-vdW-DF2": 0.93, "r²SCAN+rVV10": 0.94, "optB88-vdW": 0.95, "RPBE": 1.12, "range": "0.19 eV, 19% of their mean size (0.02 eV without RPBE)"}, "reaction_energy_eV": {"rev-vdW-DF2": -0.06, "r²SCAN+rVV10": -0.17, "optB88-vdW": -0.06, "RPBE": 0.11, "range": "0.28 eV, of values near zero (0.11 eV without RPBE)", "signs": "differ, but only by RPBE's"}, "rates": {"about": "By transition-state theory, at kT/h over the highest in free energy of the top and the two sides, with no tunnelling, diffusion or count of equivalent paths. Where two fragments meet, a constant is per site, and is to be multiplied by both coverages. The adsorbate's atoms vibrate harmonically on a rigid slab, with imaginary modes and those under 50 cm⁻¹ raised to that, which understates the entropy of what is loosely bound.", "°C": [200, 300, 400], "forward": {"rev-vdW-DF2_zero_point_change_to_the_top_eV": -0.18, "rev-vdW-DF2_prefactor_over_the_top_at_300_°C_per_s": "1.8e+12", "log10_rate_constant_per_s": {"rev-vdW-DF2": [4.2, 5.7, 6.7], "r²SCAN+rVV10": [4.1, 5.6, 6.6], "optB88-vdW": [3.9, 5.4, 6.5], "RPBE": [2.1, 4.0, 5.3], "range": [2.1, 1.7, 1.4], "range_without_RPBE": [0.3, 0.3, 0.2]}}, "backward": {"rev-vdW-DF2_zero_point_change_to_the_top_eV": -0.06, "rev-vdW-DF2_prefactor_over_the_top_at_300_°C_per_s": "5.0e+12", "log10_rate_constant_per_s": {"rev-vdW-DF2": [2.8, 4.6, 5.8], "r²SCAN+rVV10": [1.5, 3.5, 4.9], "optB88-vdW": [2.5, 4.3, 5.6], "RPBE": [2.5, 4.3, 5.6], "range": [1.3, 1.1, 0.9], "range_without_RPBE": [1.3, 1.1, 0.9]}}}, "in_rev-vdW-DF2": {"apart": {"(EtCp)*": "C to 1 Si; C to 1 Co and 1 Si (×2)", "cyclo[C(CHCH3)CHCHCHCH]*": "C to 1 Si (×2); C to 1 Co", "H*": "H to 1 Co and 1 Si"}, "along_the_path": {"before": {"eV_against_the_top_on_the_structures_mesh": -0.91, "parting_C5–H7_Å": 1.11, "bonded": "C to 1 Si; C to 1 Co and 1 Si (×2)"}, "top": {"eV_against_the_top_on_the_structures_mesh": 0.0, "parting_C5–H7_Å": 1.79, "bonded": "H to 1 Si; C to 1 Si (×2); C to 1 Co and 1 Si (×2)"}, "after": {"eV_against_the_top_on_the_structures_mesh": -0.04, "parting_C5–H7_Å": 2.29, "bonded": "H to 1 Si; C to 1 Si (×2); C to 1 Co (×2)"}}, "at_the_top": {"bonds_to_the_slab_Å": {"H7–Si(s)": [1.55], "C9–Si(s)": [2.02], "C11–Co(s)": [2.18], "C11–Si(s)": [2.4], "C13–Co(s)": [2.17], "C13–Si(s)": [2.42], "C15–Si(s)": [2.01]}, "own_bonds_Å": {"C1–C5": 1.5, "C5–C8": 1.37, "C8–C9": 1.49, "C9–C11": 1.5, "C11–C13": 1.42, "C8–C15": 1.49, "C13–C15": 1.5}, "bader_charge_e": -1.43, "bader_charges_e": {"C1": 0.03, "C5": -0.02, "C8": -0.0, "C9": -0.46, "C11": -0.16, "C13": -0.16, "C15": -0.48}, "work_function_eV": {"clean": 5.15, "with_it": 4.2}, "d_band_centre_of_the_bonded_atoms_when_clean_eV": -1.26, "largest_move_of_a_slab_atom_Å": 0.31, "wavenumbers_cm-1": "312i 81 125 128 144 156 238 254 262 374 424 466 513 558 630 679 752 781 808 827 856 898 907 944 950 971 1003 1056 1063 1154 1198 1211 1269 1316 1359 1363 1424 1435 1494 1699 2920 2970 3008 3013 3018 3046 3058 3067", "structure_Å": "C1 0.00 0.00 3.35; H2 -0.50 0.08 4.33; H3 -0.55 0.63 2.63; H4 1.01 0.42 3.46; C5 0.05 -1.43 2.89; H6 0.90 -2.04 3.23; H7 1.02 -1.06 1.43; C8 -1.01 -2.07 2.32; C9 -1.06 -3.52 1.99; H10 -0.56 -4.20 2.69; C11 -2.49 -3.79 1.65; H12 -2.94 -4.77 1.79; C13 -3.22 -2.57 1.64; H14 -4.30 -2.48 1.78; C15 -2.31 -1.43 1.98; H16 -2.68 -0.67 2.68; Si(s) 1.14 -0.87 -0.10; Si(s) -0.70 -4.14 0.10; Co(s) -2.80 -3.14 -0.41; Si(s) -2.62 -0.81 0.09"}}, "run_times": ["a search for a fragment's poses with the learned potential PET-MAD (124 atoms): 999 s on 16 vCPUs (Intel Xeon).", "a search for a step's saddles with the learned potential PET-MAD (124 atoms): 2,565 s on 16 vCPUs (Intel Xeon).", "rev-vdW-DF2 search for a saddle and its ends in our DFT code, with the learned potential PET-MAD choosing the steps, 2 runs (124 atoms): 800 to 1,875 s each on 16 vCPUs (AMD EPYC, Intel Xeon).", "rev-vdW-DF2 relaxation of a slab in our DFT code (108 atoms): 32 s on 16 vCPUs (AMD EPYC).", "rev-vdW-DF2 single point on a slab in our DFT code, with a search for lower electronic states, 3 runs (108 to 124 atoms): 19 to 279 s each on 16 vCPUs (AMD EPYC).", "r²SCAN+rVV10 single point on a slab in our DFT code, with a search for lower electronic states, 2 runs (108 to 124 atoms): 115 to 207 s each on 16 vCPUs (AMD EPYC).", "optB88-vdW single point on a slab in our DFT code, with a search for lower electronic states, 2 runs (108 to 124 atoms): 45 to 154 s each on 16 vCPUs (AMD EPYC, Intel Xeon).", "RPBE single point on a slab in our DFT code, with a search for lower electronic states, 2 runs (108 to 124 atoms): 34 to 71 s each on 16 vCPUs (AMD EPYC, Intel Xeon).", "searches for saddles and their ends with a learned potential, and not DFT (124 atoms): 19 s on one shared H100.", "rev-vdW-DF2 force constants of an adsorbate by finite differences in our DFT code, 3 runs (124 atoms): 472 to 950 s each on 16 vCPUs (AMD EPYC, Intel Xeon)."]}